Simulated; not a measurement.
{"formula": "FeScF5", "space_group": "P2_1/c", "property": "altermagnetism and spin splitting", "method": {"name": "r²SCAN+U (U = 2.5 eV on Fe)", "program": "dft", "known_error": "Its classing of a given order agreed with a second analysis for all 137 antiferromagnets in our tests, and r²SCAN overstated the largest splitting by 40% in the one metal that we set against photoemission (Yang et al., arXiv:2405.12575)."}, "notes": ["These values belong to the calculated collinear order, which may well not be the real one, and another order would have others.", "The splittings leave out spin–orbit coupling, and are between each band and the same band of the other spin at its k-point. A mean splitting is over a mesh of 251 k-points that is skewed to keep off the planes where symmetry allows no splitting. Bands are paired in order of energy, which understates a splitting where they cross.", "The remaining notes are on the crystal's structure and ground state.", "In our tests on five chlorides and bromides, the gap in r²SCAN with a U was up to 1.5 eV too narrow. We have tested no fluoride, whose gap may be several eV too narrow.", "r²SCAN+U can choose the wrong magnetic order, or give one to a crystal that really has none."], "caution": "Some of these results are doubtful; see the notes after them.", "values": {"is_altermagnet": true, "largest_spin_moment_within_a_sphere_μB": 3.39, "wave_type": "d", "mean_splitting_in_the_top_1_eV_of_filled_states_eV": 0.0, "mean_splitting_in_the_bottom_1_eV_of_empty_states_eV": 0.004, "largest_splitting_in_those_filled_states_eV": 0.001, "is_clearly_below_other_sorts_of_order": false, "best_other_order_less_best_altermagnet_meV_per_magnetic_atom": 0.0}, "structure": {"cell": {"a": 5.384, "b": 10.018, "c": 7.849, "beta": 108.1}, "sites": [["Fe", "4e", 0.0072, 0.0018, 0.2865], ["Sc", "4e", 0.4154, 0.2411, 0.1258], ["F", "4e", 0.1313, 0.1098, 0.1065], ["F", "4e", 0.153, 0.1069, 0.5296], ["F", "4e", 0.2843, 0.6303, 0.8361], ["F", "4e", 0.3268, 0.5951, 0.2847], ["F", "4e", 0.3841, 0.2059, 0.8675]], "relaxed_in": "r²SCAN+U (U = 2.5 eV on Fe)", "starting_structure": "a calculated one from the Alexandria database"}, "ground_state": {"method": "r²SCAN+U", "program": "dft", "energy_above_hull_meV_per_atom": 54, "magnetic_order": "antiferromagnetic", "kind_of_order_is_decided_in_this_method": false}, "notes_on_the_results": {"notes": ["In the calculated order, spins are parallel out to 4.47 Å, and opposed in all of the Fe–Fe pairs at 5.04 Å and in none at 5.32 Å. The real crystal's pattern can be another.", "It is an altermagnet, of d-wave type. No translation or inversion takes one spin's atoms to the other's, but a twofold screw rotation does. So the two spins' bands are split, with a sign that changes across two surfaces through Γ. Of the orders that were searched, the best that isn't an altermagnet lies within 0.5 meV per Fe of it, which is too close to rank. That compares the best order of each sort on the structure and k-points of the search's rougher runs, and so leaves out what each gains by relaxing. An order that alternates from cell to cell is no altermagnet. For each of the 7 distinct ways to double the cell, the one that is most like this order was also run, with no atom moved from this order's own relaxed structure. The lowest of those, which alternates across the (001) planes, lies within 0.5 meV per Fe of it, which is too close to rank. The energy that is given for the best other order counts the lowest of the doubled cells too.", "The remaining notes are on the crystal's structure and ground state.", "The magnetic order is undecided, since the lowest states are too close to rank with confidence."]}, "run_times": {"this_property": ["r²SCAN+U single point with band energies (28 atoms, 108 k-points, bands at 125 k-points, spin-polarised): 2.4 min on 16 vCPUs (Intel Xeon).", "r²SCAN+U single point, 8 runs (spin-polarised): from 42 s (28 atoms, 48 k-points) to 2.9 min (56 atoms, 24 k-points) on 16 vCPUs (Intel Xeon), summing to 12 min.", "Together these used 3.9 vCPU-hours."]}}